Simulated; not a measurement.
{"formula": "CaMg2Al2N4", "space_group": "Cm", "property": "band gap", "method": {"name": "HSE06, without phonons or spin–orbit coupling, but for the values that name the coupling", "program": "dft", "known_error": "In our tests on 150 semiconductors to which it gave 1 to 4 eV, HSE06 missed the measured gap by 0.3 eV on average, and was up to about 1 eV too narrow in ionic ones."}, "notes": ["HSE06's band edges were sought on its k-mesh, at points where the ground state's bands lie at or near their edges, and where its own levels pointed to a narrower gap. So a place that symmetry doesn't fix is usually taken from those bands, and is only rough.", "Coordinates of k are in the reciprocal axes of the conventional cell."], "caution": "The crystal's structure or ground state is in some doubt; see the notes after the results.", "values": {"band_gap_eV": 3.4, "gap_type": "indirect", "valence_top_at": "near k = (0, 0.14, 0)", "conduction_bottom_at": "Γ", "least_direct_gap_eV": 3.5, "least_direct_gap_at": "Γ", "band_gap_with_spin_orbit_eV": 3.4}, "structure": {"cell": {"a": 11.291, "b": 3.264, "c": 8.027, "beta": 133.36}, "sites": [["Ca", "2a", 0, 0, 0], ["Mg", "2a", 0.1978, 0, 0.8375], ["Mg", "2a", 0.6685, 0, 0.4817], ["Al", "2a", 0.412, 0, 0.6134], ["Al", "2a", 0.8458, 0, 0.2077], ["N", "2a", 0.2853, 0, 0.6865], ["N", "2a", 0.4304, 0, 0.1884], ["N", "2a", 0.6258, 0, 0.9077], ["N", "2a", 0.8577, 0, 0.4523]], "relaxed_in": "r²SCAN", "starting_structure": "a calculated one, made by putting other elements into a structure from the Materials Project or the Crystallography Open Database and relaxing it with the learned potential PET-OMat"}, "ground_state": {"method": "r²SCAN", "program": "dft", "energy_above_hull_meV_per_atom": 8, "band_gap_eV": 2.81, "magnetic_order": "none"}, "notes_on_the_results": {"notes": ["At their nearest, the two edges' k-points lie 0.27 Å⁻¹ apart.", "Spin–orbit coupling doesn't change the gap in r²SCAN on this structure, and so is taken not to change HSE06's.", "The remaining notes are on the crystal's structure and ground state.", "The crystal lies 8 meV per atom above another structure of this formula, one from our own calculations in space group P4/m."]}, "run_times": {"this_property": ["HSE06 single point with band energies (9 atoms, 81 k-points, bands at 4 k-points): 16 s on 16 vCPUs (AMD EPYC).", "r²SCAN+SOC single point with band energies (9 atoms, 81 k-points, with a search for the band edges over many further k-points): 15 s on 16 vCPUs (AMD EPYC).", "Together these used 8.3 vCPU-minutes.", "Of these, the runs added for a study of the band edges with spin–orbit coupling (methods run: r²SCAN+SOC) used 4.0 vCPU-minutes.", "A calculation may also rest on runs that weren't added for it."]}}